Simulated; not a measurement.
{"formula": "TbErCF2", "space_group": "P3m1", "property": "relaxed structure and formation energy", "method": {"name": "r²SCAN", "program": "our DFT code", "known_error": "On compounds of trivalent lanthanides with 4f in the core in our tests, it missed measured volumes by 1.5% and five formation enthalpies by 0.1 eV per atom on average. Its competing phases and elements may have used any of our builds. Put on one zero, their energies agreed within 0.13 meV per atom in nine of ten, but about one magnetic run in fifty ended in another state."}, "notes": ["A learned potential took the relaxation's first steps, and DFT finished it. No distortion of lower symmetry was looked for, except any that an order of spins or orbitals brings, so the crystal may be unstable against one.", "The hull is built from a list of measured and predicted phases of these elements, in the same method. Most of those were relaxed by a learned potential and then loosely by DFT, which in a few left the potential's cell as it was.", "A label such as F1 counts that element's sites, in the structure's order.", "Our list of phases has no other structure of this formula, so none was compared.", "Tb and Er are calculated as trivalent, with their 4f electrons held in the core, so those moments and levels are left out. Their PAW files are pslibrary's, regenerated with an added f projector that was set by agreement with VASP.", "The gap in r²SCAN is typically 20 to 30% too narrow, by our tests."], "values": {"formation_energy_eV_per_atom": -2.737, "energy_above_hull_meV_per_atom": 2, "band_gap_eV": 1.4, "gap_is_direct": false, "least_direct_gap_eV": 1.55, "density_g_per_cm3": 8.64, "volume_Å3_per_atom": 14.45, "magnetic_order_without_4f_moments": "none", "dimensions_of_bonding": 3, "is_polar": true, "nearest_neighbours_Å": {"Er–F": 2.35, "Tb–F": 2.39, "Er–C": 2.5}, "neighbours": {"Tb": "4 F (3 at 2.39 and 1 at 2.55 Å) and 3 C at 2.50 Å", "Er": "4 F (3 at 2.35 and 1 at 2.44 Å) and 3 C at 2.50 Å", "C": "3 Er at 2.50 Å and 3 Tb at 2.50 Å", "F1": "3 Er at 2.35 Å and 1 Tb at 2.55 Å", "F2": "3 Tb at 2.39 Å and 1 Er at 2.44 Å"}, "shortest_distances_of_other_pairs_Å": {"Tb–Er": 3.42, "Tb–Tb": 3.65, "Er–Er": 3.65}, "lowest_mixture_of_other_formulas": [{"formula": "Er2CF2", "space_group": "P-3m1", "share_of_atoms": 0.5, "formation_energy_eV_per_atom": -2.766, "structure_is_by_analogy": true}, {"formula": "Tb2CF2", "space_group": "P-3m1", "share_of_atoms": 0.5, "formation_energy_eV_per_atom": -2.713, "structure_is_by_analogy": true}], "energy_above_that_mixture_meV_per_atom": 2}, "structure": {"cell": {"a": 3.648, "c": 6.271}, "sites": [["Tb", "1a", 0, 0, 0], ["Er", "1b", "1/3", "2/3", 0.4294], ["C", "1c", "2/3", "1/3", 0.2158], ["F", "1a", 0, 0, 0.5939], ["F", "1b", "1/3", "2/3", 0.8182]], "relaxed_in": "r²SCAN", "before_relaxation": {"source": "a calculated one from the Open Quantum Materials Database", "space_group": "P3m1", "cell": {"a": 3.618, "c": 6.314}, "sites": [["Tb", "1a", 0, 0, 0], ["Er", "1b", "1/3", "2/3", 0.4246], ["C", "1c", "2/3", "1/3", 0.2137], ["F", "1a", 0, 0, 0.5906], ["F", "1b", "1/3", "2/3", 0.8194]]}}, "notes_on_the_results": {"notes": ["Through its 3 C and 4 F, Tb shares edges with 6 Tb and 6 Er, and corners with 3 Er. Through its 3 C and 4 F, Er shares edges with 6 Tb and 6 Er, and corners with 3 Tb.", "The formation energy is relative to hcp Tb (taken without spin, though weak 5d moments would lower that metal by about 20 meV per atom in r²SCAN with 4f frozen), hcp Er (taken without spin, though weak 5d moments would lower that metal by about 20 meV per atom in r²SCAN with 4f frozen), graphite and F₂ molecules.", "Holding 4f in the core leaves false steps in formation energy from one lanthanide to the next. The energy above the hull mostly cancels these steps. A frozen 4f shell overstates the lanthanides' contraction. In our r²SCAN tests against measured cells, insulators' volumes were typically 2% too large with Pr or Nd and 1 to 2% too small with Dy to Tm, against 0.5% too large with Y, La or Lu. Tb's filled 4f level can really lie above the anions' bands, and narrow the gap greatly. Tb₂O₃'s measured optical gap is 3.8 eV (quoted by Gillen et al., arXiv:1208.0503), while in our test HSE06 gave 5.1 with Tb's 4f shell frozen.", "No moments survive from a start with parallel spins.", "The band gap is indirect, from a point near k = (0, 0.03, 0.38) to M. The least direct gap lies at M. Here k is in the reciprocal axes of the conventional cell."]}, "run_times": {"relaxation_and_ground_state": ["The learned potential PET-OMat, first guess at the structure, which DFT may not use (5 atoms): 11 s on 4 vCPUs (AMD EPYC).", "Our DFT code, r²SCAN single point, 2 runs (5 atoms): 10 s (196 k-points, spin-polarised) and 17 s (600 k-points) on 4 vCPUs (Intel Xeon).", "Our DFT code, r²SCAN relaxation (5 atoms, 196 k-points, 7 steps): 12 s on 4 vCPUs (Intel Xeon).", "Our DFT code, r²SCAN single point with band energies, 3 runs (5 atoms, 196 k-points): from 8 s (bands at 36 k-points) to 13 s (bands at 125 k-points) on 4 vCPUs (Intel Xeon), summing to 29 s.", "Together these used 5.3 vCPU-minutes."]}}